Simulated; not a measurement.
{"material": "amorphous Ge₂₅As₁₄Se₅₅Te₆", "nominal_atomic_percent": {"As": 14.0, "Ge": 25.0, "Se": 55.0, "Te": 6.0}, "how_its_cells_were_made": "A learned potential (a NEP) cooled 6 melts of about 100 atoms (starting temperature 1200 K) at 0.7 K/ps, under 0.3 GPa, and another, PET-MAD, annealed them. VASP, in r²SCAN+rVV10 without spin, then relaxed each glass's atoms and volume at 0 K. The melts were cooled under a load, which was chosen to bring six trial glasses near their measured densities. So fast a quench leaves more disorder than a real glass has, and the composition may really crystallise or unmix.", "cell": "Number 1 of 6. One cell's values scatter about the glass's.", "atoms_in_the_cell": {"As": 14, "Ge": 25, "Se": 55, "Te": 6}, "structure": {"method": "A learned potential's quench, last relaxed in r²SCAN+rVV10 by our DFT code.", "cubic_cell_side_angstrom": 14.369, "positions_angstrom": {"As": [[5.24, 12.35, 10.18], [9.42, 9.79, 14.16], [1.23, 8.26, 10.21], [3.58, 9.7, 3.54], [2.18, 12.66, 8.37], [3.89, 10.91, 5.68], [4.94, 9.86, 10.43], [13.59, 1.23, 6.98], [11.98, 3.34, 0.39], [11.44, 2.6, 7.25], [11.8, 13.84, 7.03], [12.33, 11.6, 5.82], [7.03, 14.16, 2.63], [2.45, 4.28, 1.73]], "Ge": [[9.78, 6.49, 12.86], [0.72, 1.64, 13.47], [13.31, 5.61, 7.06], [7.44, 14.06, 8.06], [3.28, 9.75, 14.02], [7.25, 7.46, 8.07], [8.6, 5.79, 1.26], [8.66, 10.6, 6.9], [0.57, 7.17, 4.21], [12.64, 7.37, 10.53], [6.4, 11.5, 13.56], [1.37, 10.41, 2.62], [0.76, 3.62, 4.83], [8.97, 7.53, 4.8], [4.72, 1.89, 8.69], [11.5, 0.39, 12.2], [4.98, 5.45, 8.77], [9.19, 2.04, 2.48], [9.85, 3.05, 13.5], [4.53, 7.02, 1.28], [2.72, 12.86, 4.75], [13.81, 13.6, 10.76], [10.65, 9.95, 2.78], [3.96, 13.54, 1.06], [2.78, 3.29, 11.19]], "Se": [[8.16, 12.79, 6.15], [0.63, 12.35, 3.75], [10.39, 1.01, 5.76], [12.69, 1.33, 10.4], [7.76, 9.64, 8.89], [7.62, 9.47, 5.04], [8.73, 11.99, 13.45], [11.67, 4.48, 5.73], [14.11, 8.68, 2.61], [12.18, 5.48, 9.16], [9.38, 14.26, 1.7], [2.43, 1.84, 9.31], [8.43, 9.73, 2.01], [8.03, 3.42, 0.67], [11.94, 12.49, 11.82], [11.28, 3.17, 2.66], [0.66, 3.68, 12.27], [3.21, 5.53, 10.37], [1.3, 11.09, 0.4], [5.6, 11.53, 1.41], [5.19, 14.35, 7.33], [10.95, 10.28, 7.36], [4.74, 4.58, 1.19], [6.13, 9.38, 12.4], [4.99, 3.72, 7.18], [7.61, 12.68, 10.0], [14.02, 5.17, 3.35], [10.85, 6.3, 0.65], [14.06, 7.76, 6.37], [8.98, 6.36, 6.85], [4.99, 7.35, 7.32], [2.11, 10.48, 7.26], [4.11, 14.26, 3.49], [0.08, 7.17, 12.07], [9.97, 4.48, 11.64], [9.26, 0.98, 12.51], [2.62, 7.37, 14.25], [5.89, 0.76, 0.78], [1.97, 14.22, 6.55], [3.0, 3.72, 4.05], [7.79, 5.87, 3.46], [0.88, 4.25, 7.12], [13.5, 9.29, 9.46], [14.0, 1.55, 4.61], [11.17, 7.98, 4.04], [4.24, 2.33, 12.65], [14.16, 12.43, 8.76], [12.74, 0.99, 14.27], [5.07, 13.09, 12.42], [7.54, 6.75, 13.73], [11.64, 10.23, 0.63], [7.06, 5.92, 9.86], [7.44, 1.92, 4.0], [10.57, 8.2, 11.46], [10.92, 12.02, 3.95]], "Te": [[6.37, 2.18, 10.66], [3.22, 7.16, 4.05], [1.5, 13.84, 12.29], [8.42, 1.99, 8.59], [1.79, 1.7, 1.43], [2.43, 10.34, 11.39]]}}, "density": {"method": "The volume that VASP's r²SCAN+rVV10 gave after the learned potential's quench.", "known_error": "It was about 4% under the measured density in 32 chalcogenide glasses and films.", "g_per_cm3": 4.46}, "thermal_conductivity": {"method": "Calculated by the harmonic theory of Allen and Feldman, in r²SCAN+rVV10 without spin, by our plane-wave PAW DFT code. That relaxed the cell's atoms again at its volume, to 0.003 eV/Å, and found its force constants by perturbation theory, at 300 eV and Γ. They were interpolated to 4×4×4 wavevectors, with the long-ranged forces of the Born charges. A mode's diffusivity sums its couplings to the others by the heat flux, and we gave that sum's delta function a Gaussian's standard deviation of 0.4 meV, which is four spacings of the lower half of the modes. The modes have Bose–Einstein statistics, and the structure is frozen at every temperature. Anharmonicity, the long free paths of sound waves, any electrons' heat and a film's interfaces are left out.", "known_error": "It usually reads low, and it failed its check on changes. For about 35 chalcogenide glasses and films at room temperature, it gave a median of about 0.75 of the measured value, and 0.6 to 1.15 for eight in ten. Most bulk selenides read about 0.7, as did Ge₂Sb₂Te₅, the best-measured film, while one laboratory's films and two Te-rich glasses mostly read high. It followed the changes among bulk Ge–Ga–Se glasses, but among like tellurides it did worse than assuming none. Other temperatures are unchecked, and many such glasses soften or crystallise below 600 K.", "cautions": ["Some of these results are doubtful; see the notes after them."], "at_300_k_w_per_m_k": 0.148, "along_x_y_and_z_at_300_k_w_per_m_k": [0.127, 0.165, 0.151], "by_temperature_w_per_m_k": {"100 K": 0.132, "150 K": 0.141, "200 K": 0.145, "250 K": 0.147, "300 K": 0.148, "400 K": 0.149, "500 K": 0.149, "600 K": 0.15}, "notes_on_the_results": {"cautions": ["In this cell, some interpolated modes away from Γ are imaginary, and are left out."]}}, "dielectric_response": {"method": "Perturbation theory in r²SCAN+rVV10 by our DFT code, on one shifted k-point, with the ions' part from the harmonic modes at Γ. One soft mode can dominate that part in a cell.", "known_error": "These weren't checked against measurements, and defect levels in a quenched cell's gap can inflate them. In 99 chalcogenide cells the electronic constant was a median 6% above that of a method in VASP, and the static one 9%.", "electronic_dielectric_constant": 8.12, "static_dielectric_constant": 11.8, "mean_born_charges_e": {"As": 1.21, "Ge": 2.37, "Se": -1.35, "Te": -0.34}}, "run_times": ["r²SCAN+rVV10 relaxation, perturbation theory with a field and Allen–Feldman sums in our DFT code (100 atoms): 1,272 s on 16 vCPUs (AMD EPYC)."]}